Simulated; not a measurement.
{"material": "amorphous SiO₂/largely crystalline HfO₂ with an oxide layer of 75% Pm and 25% Lu", "family": "dipole layers between amorphous silica and largely crystalline hafnia", "design": {"dopant": "Pm", "codopant": "Lu", "share": 25}, "added_cations_1e14_per_cm2": {"Lu": 1.81, "Pm": 5.44}, "method": "Learned potentials made this structure. NEP89 quenched the two films, and PET-MAD relaxed them, and then, with every mass set to 25 u, melted the middle of the stack at 5000 K, held it at 3200 K for 4.5 ps, cooled it to 1400 K in 9 ps and then to 100 K, and relaxed it. r²SCAN in our DFT code at 500 eV (PAW, Γ point, dipole correction) then relaxed it for up to 12 steps, towards 0.12 eV/Å. Atoms tagged 0 stayed where the potentials put them, and those tagged 2 moved as one body. The undoped stacks' and crystalline oxides' values were calculated beforehand in our DFT code, with the same PAW files. A threshold shift is the vacuum step of a blank, which is the same stack with a layer of HfO₂, less this stack's. The learned potential is poor for open 4f shells, so it melted La in place of Pm, and only the DFT relaxation tells the two apart. There Pm is trivalent, with its 4f electrons held in the core, so their levels are left out of the gap.", "check_against_measurements": "This method missed its check: for six elements, differences between mean shifts were 0.32 V off, where 0.25 was allowed and predicting no change gives 0.44. That supports a large change's direction, and not its size. The other quantities are unchecked. No measured shift was compared for Lu. No measured shift was compared for Pm.", "limits": "There is no silicon channel, gate metal or fixed charge, and the layer was put at the interface by hand. The potentials have no explicit long-range electrostatics. PET-MAD's energies favour large dipoles more than r²SCAN's do, so it probably exaggerates differences between layers. The slab's free faces can set its gap. The melt's height is fixed by an assumed volume for each oxide, which the added thickness mostly repeats.", "note": "This is one small glass. Its step scatters from glass to glass by 0.6 to 1.2 V, depending on the layer, so only the mean of many is a prediction. A state's shares are as our DFT code divides it among the atoms, and another division would give other shares.", "caution": "Some of these results are doubtful; see the notes after them.", "zero_of_the_shifts": "The blank only adds HfO₂ to HfO₂, which should shift nothing, yet its vacuum step lies 0.26 ± 0.05 V from that of the stack with no layer, for an unknown cause. So the zero of these shifts is unsure by about that much, and those from the blank were mostly more negative than the measured ones.", "threshold_shift_of_all_cells_V": {"mean": -0.465, "standard_error": 0.071, "cells": 128, "mean_from_the_stack_with_no_layer": -0.201}, "r2SCAN": {"vacuum_step_hafnia_less_silica_eV": -1.335, "slab_gap_eV": 4.074, "highest_filled_state_shares": {"O": 0.93, "Si": 0.01, "Hf": 0.03, "Pm": 0.02, "Lu": 0.02}, "lowest_empty_state_shares": {"O": 0.39, "Si": 0.0, "Hf": 0.61, "Pm": 0.0, "Lu": 0.0}, "threshold_shift_V": 0.319, "largest_force_left_eV_per_angstrom": 0.105, "dopants": {"Lu": {"effective_coordination_number": 5.19, "oxygen_bond_angstrom": 2.241, "share_of_its_oxygens_on_Si": 0.36, "share_of_its_oxygens_on_Hf": 0.55}, "Pm": {"effective_coordination_number": 5.66, "oxygen_bond_angstrom": 2.356, "share_of_its_oxygens_on_Si": 0.5, "share_of_its_oxygens_on_Hf": 0.58}}, "Si_O_Si_bridges": 40, "oxygens_on_one_Si": 16, "O_O_bonds": 0}, "structure_from_the_learned_potentials": {"cell_angstrom": [10.5, 10.5, 29.0], "elements": "O Si O O O Si Si Si Si O O Si O O O O Si O O O O O O Si O Si O O O O O Si O O O O Si O O Si O O Si O Si Si O O O Si Si Si Si O Si Si O Si O O O Si Si O O O O O O O O O O Hf O O O Hf Hf Hf O O O Hf O O O O Hf Hf Hf Hf O Hf Hf O O O O O Hf Hf O O O Hf Hf Hf O O O O O O O Hf O O O O O O O Hf O O Hf Hf Hf O O Hf O O O O Hf O O O O O O Hf O O Pm O O O O Lu Pm Lu Pm Pm O Pm O O O O Pm O", "tags": "10011101111111000001100011010111011110101011100001010001110100000111000122221112212121111111212211222121222122221112111221121212211122112211221211111111111111111111", "positions_angstrom": [[5.58, 10.364, 11.772], [4.524, 10.298, 5.685], [1.972, 4.996, 6.231], [3.787, 0.119, 9.811], [1.762, 5.202, 10.337], [5.616, 3.718, 11.376], [3.104, 3.962, 6.801], [1.848, 1.986, 11.498], [5.755, 8.958, 12.583], [3.184, 7.439, 15.329], [5.841, 9.427, 15.937], [2.929, 6.126, 16.23], [5.285, 2.21, 10.822], [7.084, 4.216, 10.689], [4.598, 0.019, 7.323], [3.506, 0.895, 5.022], [0.924, 6.164, 6.696], [7.426, 4.479, 6.078], [9.435, 8.549, 8.395], [9.832, 10.257, 15.445], [10.128, 9.177, 11.068], [1.912, 10.171, 6.627], [0.801, 6.593, 8.266], [9.848, 1.529, 6.029], [1.136, 2.74, 12.724], [9.862, 0.326, 10.988], [3.828, 8.836, 5.461], [1.966, 1.237, 19.873], [4.62, 3.964, 6.134], [0.091, 2.12, 18.628], [5.612, 7.705, 11.483], [1.109, 6.608, 9.85], [3.237, 8.404, 7.98], [5.777, 3.848, 12.948], [0.757, 1.073, 10.684], [3.155, 1.123, 12.065], [4.466, 0.844, 11.126], [7.57, 10.186, 7.278], [9.424, 0.621, 12.517], [2.565, 8.672, 6.505], [1.948, 7.733, 10.58], [9.697, 3.078, 6.436], [0.327, 4.651, 16.394], [7.805, 8.385, 10.456], [6.349, 7.789, 10.029], [2.15, 1.126, 5.905], [9.974, 0.565, 7.342], [9.91, 5.659, 6.312], [6.497, 2.114, 6.665], [3.045, 4.302, 9.87], [7.138, 0.727, 6.095], [9.337, 8.171, 10.026], [8.919, 4.444, 6.784], [8.658, 4.427, 8.403], [4.135, 9.626, 8.608], [7.247, 4.848, 9.192], [5.471, 8.752, 9.094], [0.398, 10.057, 16.666], [6.092, 4.233, 8.28], [3.697, 4.874, 15.621], [2.488, 2.455, 6.801], [8.942, 10.105, 8.161], [6.124, 3.7, 6.737], [1.508, 7.546, 6.022], [8.492, 1.073, 5.25], [6.837, 6.418, 9.301], [8.889, 0.353, 9.65], [9.982, 6.71, 10.359], [3.309, 4.565, 8.266], [6.03, 0.002, 5.149], [0.724, 1.404, 5.172], [4.392, 4.647, 10.727], [3.549, 2.67, 22.16], [5.299, 3.787, 22.441], [0.052, 5.197, 21.96], [5.292, 5.158, 23.91], [3.239, 6.499, 17.851], [8.816, 8.304, 18.408], [6.866, 5.262, 19.861], [7.052, 1.204, 23.551], [7.05, 10.447, 21.969], [8.751, 1.488, 20.134], [1.798, 10.407, 23.923], [5.282, 2.628, 18.402], [7.047, 7.921, 22.152], [5.36, 9.307, 20.316], [1.711, 9.255, 20.236], [7.604, 6.917, 19.078], [7.013, 7.769, 15.22], [3.648, 0.048, 19.795], [0.175, 5.329, 19.825], [2.049, 2.335, 18.072], [3.538, 5.198, 21.96], [7.062, 0.219, 19.932], [8.803, 3.785, 22.444], [8.796, 5.16, 23.911], [10.417, 7.158, 18.877], [3.538, 3.776, 18.299], [8.805, 10.408, 23.921], [5.3, 10.408, 23.924], [5.297, 9.038, 22.451], [3.514, 5.194, 19.768], [3.546, 10.446, 21.967], [1.555, 9.503, 13.785], [0.052, 2.67, 22.162], [3.543, 6.449, 23.545], [1.8, 3.788, 22.448], [0.005, 0.493, 19.943], [0.051, 10.448, 21.963], [0.046, 7.922, 22.155], [5.303, 2.35, 23.971], [1.792, 7.601, 23.975], [6.906, 4.114, 18.217], [5.251, 3.92, 20.293], [5.269, 1.307, 20.004], [3.551, 1.201, 23.551], [0.013, 7.168, 13.288], [1.957, 6.48, 20.068], [7.099, 1.59, 18.375], [1.802, 2.35, 23.978], [5.297, 7.598, 23.973], [5.923, 6.554, 16.308], [8.762, 2.176, 16.459], [7.044, 6.451, 23.54], [8.838, 4.325, 20.202], [7.042, 5.196, 21.956], [8.736, 2.862, 18.37], [8.798, 9.038, 22.447], [0.052, 1.199, 23.551], [7.533, 6.103, 14.158], [10.144, 10.024, 18.133], [1.837, 7.966, 18.67], [7.054, 2.671, 22.157], [8.793, 7.6, 23.972], [5.136, 6.372, 19.821], [1.67, 4.004, 20.163], [1.795, 9.038, 22.448], [3.545, 7.921, 22.161], [7.221, 9.637, 18.223], [10.046, 4.633, 17.86], [1.796, 5.158, 23.922], [8.801, 2.351, 23.978], [8.848, 9.363, 20.3], [0.045, 6.452, 23.545], [7.157, 8.869, 13.418], [1.279, 8.719, 16.773], [2.431, 7.632, 12.853], [1.462, 0.797, 16.527], [3.75, 1.222, 17.989], [4.443, 8.811, 13.501], [1.284, 3.331, 16.42], [9.982, 9.216, 13.525], [0.101, 2.045, 14.711], [7.122, 0.676, 16.473], [5.869, 4.421, 15.227], [9.251, 5.458, 13.024], [1.286, 5.939, 16.322], [3.423, 9.713, 15.521], [8.53, 8.052, 16.421], [2.531, 2.83, 10.268], [9.944, 4.437, 15.046], [3.473, 9.174, 18.282], [5.448, 7.932, 18.154], [5.685, 2.261, 16.363]]}, "structure_after_r2SCAN": {"cell_angstrom": [10.5, 10.5, 29.0], "elements": "O Si O O O Si Si Si Si O O Si O O O O Si O O O O O O Si O Si O O O O O Si O O O O Si O O Si O O Si O Si Si O O O Si Si Si Si O Si Si O Si O O O Si Si O O O O O O O O O O Hf O O O Hf Hf Hf O O O Hf O O O O Hf Hf Hf Hf O Hf Hf O O O O O Hf Hf O O O Hf Hf Hf O O O O O O O Hf O O O O O O O Hf O O Hf Hf Hf O O Hf O O O O Hf O O O O O O Hf O O Pm O O O O Lu Pm Lu Pm Pm O Pm O O O O Pm O", "tags": "10011101111111000001100011010111011110101011100001010001110100000111000122221112212121111111212211222121222122221112111221121212211122112211221211111111111111111111", "positions_angstrom": [[5.476, 10.432, 11.722], [4.524, 10.298, 5.685], [1.972, 4.996, 6.231], [3.667, 0.08, 9.785], [1.767, 5.216, 10.352], [5.597, 3.576, 11.23], [3.104, 3.962, 6.801], [1.738, 1.975, 11.389], [5.428, 9.01, 12.502], [2.87, 7.084, 14.886], [5.337, 8.855, 15.657], [2.677, 5.691, 15.681], [5.234, 2.157, 10.499], [7.092, 4.178, 10.663], [4.598, 0.019, 7.323], [3.506, 0.895, 5.022], [0.924, 6.164, 6.696], [7.426, 4.479, 6.078], [9.435, 8.549, 8.395], [9.245, 9.946, 15.153], [10.068, 9.106, 11.015], [1.912, 10.171, 6.627], [0.801, 6.593, 8.266], [9.848, 1.529, 6.029], [0.884, 2.679, 12.536], [9.824, 0.257, 10.921], [3.828, 8.836, 5.461], [1.541, 0.628, 19.327], [4.62, 3.964, 6.134], [-0.355, 1.638, 18.11], [5.49, 7.734, 11.436], [1.072, 6.581, 9.837], [3.237, 8.404, 7.98], [5.755, 3.415, 12.783], [0.748, 0.922, 10.61], [3.108, 1.25, 11.981], [4.375, 0.885, 11.023], [7.57, 10.186, 7.278], [9.224, 0.553, 12.382], [2.565, 8.672, 6.505], [1.845, 7.766, 10.51], [9.697, 3.078, 6.436], [0.034, 4.224, 15.886], [7.784, 8.322, 10.492], [6.306, 7.79, 10.035], [2.15, 1.126, 5.905], [9.974, 0.565, 7.342], [9.91, 5.659, 6.312], [6.497, 2.114, 6.665], [3.009, 4.279, 9.851], [7.138, 0.727, 6.095], [9.294, 8.091, 9.982], [8.919, 4.444, 6.784], [8.658, 4.427, 8.403], [4.135, 9.626, 8.608], [7.244, 4.853, 9.177], [5.498, 8.79, 9.074], [-0.036, 9.626, 16.197], [6.092, 4.233, 8.28], [3.43, 4.464, 15.02], [2.488, 2.455, 6.801], [8.942, 10.105, 8.161], [6.124, 3.7, 6.737], [1.508, 7.546, 6.022], [8.492, 1.073, 5.25], [6.802, 6.409, 9.318], [8.83, 0.34, 9.622], [9.912, 6.612, 10.276], [3.309, 4.565, 8.266], [6.03, 0.002, 5.149], [0.724, 1.404, 5.172], [4.369, 4.562, 10.712], [3.156, 2.024, 21.549], [4.906, 3.141, 21.831], [-0.341, 4.551, 21.349], [4.899, 4.512, 23.3], [3.0, 5.984, 17.313], [8.444, 7.737, 17.865], [6.48, 4.684, 19.255], [6.659, 0.558, 22.94], [6.656, 9.801, 21.358], [8.296, 0.942, 19.612], [1.405, 9.762, 23.312], [4.9, 2.0, 17.785], [6.653, 7.275, 21.541], [4.95, 8.702, 19.721], [1.412, 8.598, 19.652], [7.209, 6.351, 18.489], [6.636, 7.267, 14.813], [3.226, -0.552, 19.213], [-0.21, 4.755, 19.229], [1.627, 1.872, 17.633], [3.144, 4.552, 21.349], [6.672, -0.363, 19.334], [8.409, 3.14, 21.834], [8.402, 4.515, 23.301], [10.042, 6.61, 18.367], [3.223, 3.225, 17.69], [8.411, 9.762, 23.31], [4.906, 9.763, 23.314], [4.903, 8.393, 21.841], [3.18, 4.618, 19.16], [3.153, 9.8, 21.357], [0.977, 9.467, 13.681], [-0.342, 2.025, 21.551], [3.149, 5.803, 22.934], [1.406, 3.142, 21.837], [-0.459, -0.005, 19.405], [-0.342, 9.802, 21.353], [-0.348, 7.276, 21.544], [4.91, 1.705, 23.36], [1.398, 6.955, 23.364], [6.47, 3.557, 17.568], [4.894, 3.304, 19.689], [4.872, 0.695, 19.38], [3.157, 0.556, 22.94], [-0.305, 6.975, 13.021], [1.58, 5.84, 19.449], [6.751, 0.992, 17.746], [1.409, 1.705, 23.367], [4.904, 6.952, 23.362], [5.662, 6.01, 15.932], [8.336, 1.843, 15.827], [6.651, 5.805, 22.93], [8.427, 3.749, 19.585], [6.649, 4.551, 21.345], [8.31, 2.355, 17.753], [8.404, 8.393, 21.837], [-0.342, 0.554, 22.941], [7.214, 5.837, 13.584], [9.706, 9.524, 17.654], [1.471, 7.356, 18.068], [6.66, 2.026, 21.546], [8.399, 6.955, 23.361], [4.774, 5.793, 19.296], [1.293, 3.369, 19.465], [1.402, 8.393, 21.837], [3.152, 7.276, 21.55], [6.849, 9.028, 17.673], [9.655, 4.171, 17.285], [1.403, 4.513, 23.311], [8.407, 1.706, 23.367], [8.443, 8.779, 19.736], [-0.348, 5.807, 22.934], [6.806, 8.918, 13.417], [0.838, 8.279, 16.285], [1.972, 7.727, 12.758], [1.016, 0.367, 16.105], [3.301, 0.658, 17.396], [4.0, 8.912, 13.229], [0.953, 2.892, 15.958], [9.41, 8.921, 13.271], [-0.232, 1.618, 14.316], [6.808, 0.083, 15.806], [5.578, 3.905, 14.943], [9.058, 5.165, 12.676], [1.02, 5.503, 15.878], [3.071, 9.425, 15.411], [8.234, 7.545, 15.861], [2.384, 2.826, 10.141], [9.662, 4.044, 14.535], [3.104, 8.604, 17.681], [5.079, 7.396, 17.688], [5.3, 1.665, 15.764]]}, "notes_on_the_results": {"known_limit": "Where our DFT code holds a lanthanide's 4f shell in the core, it uses pslibrary's PAW files with an added f projector. That projector was set by agreement with VASP, so a repeat in VASP isn't wholly independent. "}, "run_times": ["melt and quench of 2 cells with the learned potential PET-MAD, 64 runs (164 atoms): 3,929 to 6,379 s each on 4 vCPUs (AMD EPYC).", "r²SCAN relaxation in our DFT code, 128 runs (164 atoms): 197 to 1,053 s each on 16 vCPUs (AMD EPYC, Intel Xeon).", "HSE06 single point in our DFT code, 4 runs (164 atoms): 778 to 956 s each on 16 vCPUs (AMD EPYC, Intel Xeon)."]}